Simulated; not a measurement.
{"material": "Si₀.₈₁₂₅Ge₀.₁₈₇₅/Si₀.₉₃₇₅Ge₀.₀₃₁₂₅Sn₀.₀₃₁₂₅ on Si(001)", "family": "junctions of silicon, germanium and tin", "design": {"substrate": "Si", "face": "001", "first": "Si0.8125Ge0.1875", "second": "Si0.9375Ge0.03125Sn0.03125"}, "junction": "Si₀.₈₁₂₅Ge₀.₁₈₇₅/Si₀.₉₃₇₅Ge₀.₀₃₁₂₅Sn₀.₀₃₁₂₅ on Si(001)", "substrate": "Si", "face": "001", "method": "VASP. Each layer is strained to the substrate's lattice and relaxed in r²SCAN+rVV10. Its band edges are HSE06's, plus the shift that spin–orbit coupling gives the valence edge in r²SCAN. A superlattice of the two, relaxed in r²SCAN, lines them up. An alloy's conduction edge is the centre of its lowest unfolded valley. Its valence edge comes from the centre of its cell's three top levels, split again by the standard three-band formula, with its parents' calculated splitting under this strain and the cell's own strength of spin–orbit coupling.", "check_against_measurements": {"summary": "Against 19 measured junctions on (001), the barrier for holes missed by 0.10 eV on average, which passed narrowly. Most were measured by only one laboratory each, 17 have pure silicon as one side, and only three differ in tin, by up to 10%. The four barriers for electrons all join silicon to alloys with at most 35% germanium, so those in germanium-rich or tin alloys are unchecked, as are junctions of germanium with its tin alloys, the (110) face and the gaps.", "properties": {"barrier for holes": {"bar": "met", "least_change_taken_as_resolved": "0.2 eV"}, "barrier for electrons": {"bar": "missed, with only four measured junctions against the six needed, though those were 0.05 eV off on average", "least_change_taken_as_resolved": "0.2 eV"}}}, "limits": "The atoms are at rest and the interfaces abrupt. Each layer is taken as coherent and uniform, whether or not it could be grown so. This method's gaps are mostly too small, by up to about 0.3 eV in cubic III–V compounds, 0.5 in cubic II–VI ones and 0.9 in ZnO, so it can close a narrow gap that is really open. Against the centre of the top levels in cells of 256 atoms, in r²SCAN without spin–orbit coupling, an alloy's valence edge was mostly within 0.04 eV, but up to 0.12 too low in alloys of very unlike anions, whose highest, partly localised level lay up to 0.18 above it. The small cell also mixes the valleys, so the conduction edge can lie 0.3 eV above the cell's lowest level, and is then uncertain by about 0.1.", "definition": "A barrier is the step in energy that a carrier meets in passing from the first layer into the second, as the mean of the superlattice's two interfaces. For electrons it is the second layer's conduction edge less the first's, and for holes the first layer's valence edge less the second's.", "barriers_eV": {"HSE06": {"electrons": -0.058, "holes": 0.028}, "HSE06 with spin–orbit coupling": {"electrons": -0.058, "holes": 0.026}}, "alignment_as_calculated": "of type II, with electrons in the second layer and holes in the first, whose edges lie 0.92 eV apart, though its smaller barrier is near enough to zero for the method's error to change the type", "first_layer": {"material": "Si0.8125Ge0.1875", "cell": "one special quasirandom structure of 32 atoms", "unstrained_a_by_Vegards_law_A": 5.473, "mean_strain_in_plane_percent": -0.75, "strain_along_growth_axis_percent": 0.39, "mean_tensile_stress_in_plane_GPa": -1.2, "mean_bond_lengths_A": {"Ge–Ge": 2.424, "Si–Ge": 2.381, "Si–Si": 2.349}, "band_gap_eV": {"HSE06": 1.014, "HSE06 with spin–orbit coupling": 0.98}, "HSE06_valleys_above_conduction_edge_eV": {"Δ": [0.0, 0.0, 0.09], "X": [0.09, 0.09, 0.2], "L": [0.93, 0.92, 0.92, 0.93], "Γ": [2.13]}, "splitting_of_top_two_valence_bands_from_its_parents_under_this_strain_eV": 0.043, "small_cells_own_highest_level_above_the_valence_edge_eV": -0.001, "structure_before_relaxing": {"cell_A": [[7.682, 0.0, 0.0], [0.0, 7.682, 0.0], [0.0, 0.0, 11.024]], "symbols": ["Si", "Si", "Si", "Si", "Si", "Si", "Ge", "Si", "Si", "Ge", "Si", "Si", "Si", "Si", "Si", "Si", "Si", "Ge", "Ge", "Si", "Si", "Si", "Si", "Ge", "Si", "Si", "Si", "Si", "Si", "Si", "Si", "Ge"], "positions_A": [[0.0, 0.0, 0.689], [1.92, 0.0, 2.067], [1.92, 1.92, 3.445], [0.0, 1.92, 4.823], [0.0, 0.0, 6.201], [1.92, 0.0, 7.579], [1.92, 1.92, 8.957], [0.0, 1.92, 10.335], [0.0, 3.841, 0.689], [1.92, 3.841, 2.067], [1.92, 5.762, 3.445], [0.0, 5.762, 4.823], [0.0, 3.841, 6.201], [1.92, 3.841, 7.579], [1.92, 5.762, 8.957], [0.0, 5.762, 10.335], [3.841, 0.0, 0.689], [5.762, 0.0, 2.067], [5.762, 1.92, 3.445], [3.841, 1.92, 4.823], [3.841, 0.0, 6.201], [5.762, 0.0, 7.579], [5.762, 1.92, 8.957], [3.841, 1.92, 10.335], [3.841, 3.841, 0.689], [5.762, 3.841, 2.067], [5.762, 5.762, 3.445], [3.841, 5.762, 4.823], [3.841, 3.841, 6.201], [5.762, 3.841, 7.579], [5.762, 5.762, 8.957], [3.841, 5.762, 10.335]]}, "structure_after_relaxing": {"cell_A": [[7.682, 0.0, 0.0], [0.0, 7.682, 0.0], [0.0, 0.0, 10.989]], "symbols": ["Si", "Si", "Si", "Si", "Si", "Si", "Ge", "Si", "Si", "Ge", "Si", "Si", "Si", "Si", "Si", "Si", "Si", "Ge", "Ge", "Si", "Si", "Si", "Si", "Ge", "Si", "Si", "Si", "Si", "Si", "Si", "Si", "Ge"], "positions_A": [[0.023, -0.006, 0.666], [1.912, -0.001, 2.071], [1.917, 1.897, 3.459], [0.024, 1.92, 4.837], [-0.003, -0.007, 6.176], [1.914, -0.027, 7.531], [1.896, 1.924, 8.904], [-0.024, 1.921, 10.311], [-0.022, 3.849, 0.667], [1.914, 3.841, 2.072], [1.917, 5.784, 3.458], [-0.003, 5.761, 4.811], [0.004, 3.847, 6.176], [1.914, 3.869, 7.531], [1.896, 5.758, 8.904], [0.003, 5.762, 10.286], [3.817, -0.007, 0.707], [5.768, -0.029, 2.054], [5.764, 1.945, 3.459], [3.817, 1.92, 4.838], [3.845, -0.008, 6.187], [5.769, -0.0, 7.546], [5.786, 1.917, 8.906], [3.867, 1.921, 10.315], [3.863, 3.85, 0.707], [5.769, 3.869, 2.056], [5.765, 5.739, 3.458], [3.844, 5.761, 4.812], [3.838, 3.848, 6.187], [5.769, 3.841, 7.546], [5.785, 5.765, 8.905], [3.837, 5.762, 10.286]]}}, "second_layer": {"material": "Si0.9375Ge0.03125Sn0.03125", "cell": "one special quasirandom structure of 32 atoms", "unstrained_a_by_Vegards_law_A": 5.473, "mean_strain_in_plane_percent": -0.75, "strain_along_growth_axis_percent": 0.5, "mean_tensile_stress_in_plane_GPa": -1.3, "mean_bond_lengths_A": {"Si–Ge": 2.384, "Si–Si": 2.351, "Si–Sn": 2.512}, "band_gap_eV": {"HSE06": 0.984, "HSE06 with spin–orbit coupling": 0.948}, "HSE06_valleys_above_conduction_edge_eV": {"Δ": [0.0, 0.0, 0.09], "X": [0.14, 0.11, 0.19], "L": [1.04, 1.04, 1.04, 1.04], "Γ": [2.11]}, "splitting_of_top_two_valence_bands_from_its_parents_under_this_strain_eV": 0.044, "small_cells_own_highest_level_above_the_valence_edge_eV": 0.013, "structure_before_relaxing": {"cell_A": [[7.682, 0.0, 0.0], [0.0, 7.682, 0.0], [0.0, 0.0, 11.024]], "symbols": ["Si", "Si", "Si", "Si", "Si", "Si", "Si", "Si", "Si", "Si", "Si", "Si", "Si", "Si", "Si", "Si", "Si", "Si", "Si", "Si", "Si", "Ge", "Si", "Si", "Si", "Si", "Si", "Si", "Si", "Si", "Si", "Sn"], "positions_A": [[0.0, 0.0, 0.689], [1.92, 0.0, 2.067], [1.92, 1.92, 3.445], [0.0, 1.92, 4.823], [0.0, 0.0, 6.201], [1.92, 0.0, 7.579], [1.92, 1.92, 8.957], [0.0, 1.92, 10.335], [0.0, 3.841, 0.689], [1.92, 3.841, 2.067], [1.92, 5.762, 3.445], [0.0, 5.762, 4.823], [0.0, 3.841, 6.201], [1.92, 3.841, 7.579], [1.92, 5.762, 8.957], [0.0, 5.762, 10.335], [3.841, 0.0, 0.689], [5.762, 0.0, 2.067], [5.762, 1.92, 3.445], [3.841, 1.92, 4.823], [3.841, 0.0, 6.201], [5.762, 0.0, 7.579], [5.762, 1.92, 8.957], [3.841, 1.92, 10.335], [3.841, 3.841, 0.689], [5.762, 3.841, 2.067], [5.762, 5.762, 3.445], [3.841, 5.762, 4.823], [3.841, 3.841, 6.201], [5.762, 3.841, 7.579], [5.762, 5.762, 8.957], [3.841, 5.762, 10.335]]}, "structure_after_relaxing": {"cell_A": [[7.682, 0.0, 0.0], [0.0, 7.682, 0.0], [0.0, 0.0, 11.0]], "symbols": ["Si", "Si", "Si", "Si", "Si", "Si", "Si", "Si", "Si", "Si", "Si", "Si", "Si", "Si", "Si", "Si", "Si", "Si", "Si", "Si", "Si", "Ge", "Si", "Si", "Si", "Si", "Si", "Si", "Si", "Si", "Si", "Sn"], "positions_A": [[0.0, 0.002, 0.683], [1.9, 0.019, 2.09], [1.9, 1.924, 3.46], [0.003, 1.923, 4.808], [0.024, 0.018, 6.141], [1.903, 0.021, 7.534], [1.919, 1.922, 8.941], [0.004, 1.924, 10.318], [0.004, 3.839, 0.689], [1.9, 3.823, 2.091], [1.921, 5.758, 3.434], [0.004, 5.757, 4.806], [0.001, 3.821, 6.161], [1.902, 3.821, 7.535], [1.806, 5.762, 8.835], [0.004, 5.758, 10.31], [3.841, 0.114, 0.788], [5.782, 0.018, 2.09], [5.781, 1.92, 3.465], [3.837, 1.924, 4.808], [3.818, 0.0, 6.166], [5.78, 0.021, 7.535], [5.763, 1.944, 8.962], [3.837, 1.925, 10.325], [3.838, 3.727, 0.795], [5.782, 3.823, 2.091], [5.762, 5.762, 3.439], [3.838, 5.758, 4.808], [3.841, 3.841, 6.187], [5.78, 3.82, 7.535], [5.874, 5.737, 8.857], [3.836, 5.758, 10.318]]}}, "superlattice_before_relaxing": {"cell_A": [[7.682, 0.0, 0.0], [0.0, 7.682, 0.0], [0.0, 0.0, 32.984]], "symbols": ["Si", "Si", "Si", "Si", "Si", "Si", "Ge", "Si", "Si", "Ge", "Si", "Si", "Si", "Si", "Si", "Si", "Si", "Ge", "Ge", "Si", "Si", "Si", "Si", "Ge", "Si", "Si", "Si", "Si", "Si", "Si", "Si", "Ge", "Si", "Si", "Si", "Si", "Si", "Ge", "Si", "Si", "Si", "Ge", "Ge", "Si", "Si", "Si", "Si", "Si", "Si", "Si", "Si", "Si", "Si", "Si", "Si", "Si", "Si", "Si", "Si", "Si", "Si", "Si", "Si", "Si", "Si", "Si", "Si", "Si", "Si", "Ge", "Si", "Si", "Si", "Si", "Si", "Si", "Si", "Si", "Si", "Sn", "Si", "Si", "Si", "Si", "Si", "Si", "Si", "Si", "Si", "Si", "Si", "Si", "Si", "Si", "Si", "Si"], "positions_A": [[0.023, 7.676, 0.666], [1.912, 7.681, 2.071], [1.917, 1.897, 3.459], [0.024, 1.92, 4.837], [7.679, 7.675, 6.176], [1.914, 7.655, 7.531], [1.896, 1.924, 8.904], [7.658, 1.921, 10.311], [7.66, 3.849, 0.667], [1.914, 3.841, 2.072], [1.917, 5.784, 3.458], [7.679, 5.761, 4.811], [0.004, 3.847, 6.176], [1.914, 3.869, 7.531], [1.896, 5.758, 8.904], [0.003, 5.762, 10.286], [3.817, 7.675, 0.707], [5.768, 7.653, 2.054], [5.764, 1.945, 3.459], [3.817, 1.92, 4.838], [3.845, 7.674, 6.187], [5.769, 7.682, 7.546], [5.786, 1.917, 8.906], [3.867, 1.921, 10.315], [3.863, 3.85, 0.707], [5.769, 3.869, 2.056], [5.765, 5.739, 3.458], [3.844, 5.761, 4.812], [3.838, 3.848, 6.187], [5.769, 3.841, 7.546], [5.785, 5.765, 8.905], [3.837, 5.762, 10.286], [0.023, 7.676, 11.656], [1.912, 7.681, 13.061], [1.917, 1.897, 14.448], [0.024, 1.92, 15.826], [7.66, 3.849, 11.656], [1.914, 3.841, 13.061], [1.917, 5.784, 14.447], [7.679, 5.761, 15.8], [3.817, 7.675, 11.696], [5.768, 7.653, 13.043], [5.764, 1.945, 14.448], [3.817, 1.92, 15.827], [3.863, 3.85, 11.696], [5.769, 3.869, 13.045], [5.765, 5.739, 14.447], [3.844, 5.761, 15.801], [0.0, 0.002, 17.167], [1.9, 0.019, 18.574], [1.9, 1.924, 19.944], [0.003, 1.923, 21.292], [0.024, 0.018, 22.624], [1.903, 0.021, 24.017], [1.919, 1.922, 25.425], [0.004, 1.924, 26.802], [0.004, 3.839, 17.172], [1.9, 3.823, 18.575], [1.921, 5.758, 19.917], [0.004, 5.757, 21.29], [0.001, 3.821, 22.645], [1.902, 3.821, 24.018], [1.806, 5.762, 25.319], [0.004, 5.758, 26.794], [3.841, 0.114, 17.272], [5.782, 0.018, 18.574], [5.781, 1.92, 19.948], [3.837, 1.924, 21.292], [3.818, 0.0, 22.65], [5.78, 0.021, 24.018], [5.763, 1.944, 25.446], [3.837, 1.925, 26.809], [3.838, 3.727, 17.278], [5.782, 3.823, 18.575], [5.762, 5.762, 19.923], [3.838, 5.758, 21.291], [3.841, 3.841, 22.671], [5.78, 3.82, 24.019], [5.874, 5.737, 25.341], [3.836, 5.758, 26.802], [0.0, 0.002, 28.167], [1.9, 0.019, 29.574], [1.9, 1.924, 30.944], [0.003, 1.923, 32.292], [0.004, 3.839, 28.173], [1.9, 3.823, 29.575], [1.921, 5.758, 30.918], [0.004, 5.757, 32.29], [3.841, 0.114, 28.272], [5.782, 0.018, 29.574], [5.781, 1.92, 30.949], [3.837, 1.924, 32.292], [3.838, 3.727, 28.279], [5.782, 3.823, 29.575], [5.762, 5.762, 30.923], [3.838, 5.758, 32.292]]}, "superlattice_after_relaxing": {"cell_A": [[7.682, 0.0, 0.0], [0.0, 7.682, 0.0], [0.0, 0.0, 32.984]], "symbols": ["Si", "Si", "Si", "Si", "Si", "Si", "Ge", "Si", "Si", "Ge", "Si", "Si", "Si", "Si", "Si", "Si", "Si", "Ge", "Ge", "Si", "Si", "Si", "Si", "Ge", "Si", "Si", "Si", "Si", "Si", "Si", "Si", "Ge", "Si", "Si", "Si", "Si", "Si", "Ge", "Si", "Si", "Si", "Ge", "Ge", "Si", "Si", "Si", "Si", "Si", "Si", "Si", "Si", "Si", "Si", "Si", "Si", "Si", "Si", "Si", "Si", "Si", "Si", "Si", "Si", "Si", "Si", "Si", "Si", "Si", "Si", "Ge", "Si", "Si", "Si", "Si", "Si", "Si", "Si", "Si", "Si", "Sn", "Si", "Si", "Si", "Si", "Si", "Si", "Si", "Si", "Si", "Si", "Si", "Si", "Si", "Si", "Si", "Si"], "positions_A": [[0.03, 7.665, 0.688], [1.929, 7.676, 2.071], [1.926, 1.897, 3.454], [0.024, 1.92, 4.826], [7.678, 7.674, 6.171], [1.912, 7.654, 7.533], [1.894, 1.924, 8.911], [7.658, 1.921, 10.323], [7.664, 3.859, 0.686], [1.928, 3.847, 2.069], [1.93, 5.784, 3.462], [7.677, 5.761, 4.8], [0.003, 3.848, 6.171], [1.912, 3.868, 7.533], [1.895, 5.758, 8.909], [0.003, 5.762, 10.295], [3.811, 7.678, 0.659], [5.754, 7.652, 2.041], [5.757, 1.946, 3.451], [3.818, 1.92, 4.843], [3.847, 7.676, 6.194], [5.772, 7.682, 7.551], [5.788, 1.917, 8.913], [3.868, 1.921, 10.327], [3.859, 3.847, 0.658], [5.753, 3.87, 2.042], [5.752, 5.738, 3.45], [3.847, 5.761, 4.824], [3.839, 3.846, 6.194], [5.772, 3.84, 7.551], [5.787, 5.765, 8.91], [3.837, 5.762, 10.295], [0.022, 7.675, 11.667], [1.909, 7.682, 13.076], [1.913, 1.895, 14.469], [0.024, 1.918, 15.859], [7.659, 3.849, 11.668], [1.91, 3.84, 13.078], [1.911, 5.785, 14.464], [7.685, 5.762, 15.838], [3.817, 7.673, 11.712], [5.771, 7.65, 13.063], [5.768, 1.945, 14.47], [3.816, 1.918, 15.843], [3.864, 3.851, 11.713], [5.772, 3.871, 13.065], [5.771, 5.737, 14.475], [3.838, 5.762, 15.814], [-0.001, -0.006, 17.21], [1.928, -0.011, 18.561], [1.936, 1.924, 19.902], [0.003, 1.925, 21.229], [0.023, 0.033, 22.601], [1.897, 0.026, 24.008], [1.917, 1.923, 25.422], [0.004, 1.925, 26.799], [0.009, 3.845, 17.205], [1.928, 3.851, 18.561], [1.924, 5.757, 19.934], [0.001, 5.756, 21.292], [0.0, 3.806, 22.624], [1.897, 3.816, 24.01], [1.803, 5.762, 25.309], [0.005, 5.757, 26.791], [3.841, -0.011, 17.19], [5.754, -0.006, 18.561], [5.746, 1.923, 19.907], [3.837, 1.925, 21.292], [3.818, 0.002, 22.651], [5.784, 0.028, 24.012], [5.764, 1.946, 25.445], [3.837, 1.926, 26.808], [3.831, 3.85, 17.186], [5.754, 3.846, 18.55], [5.758, 5.758, 19.931], [3.839, 5.757, 21.302], [3.841, 3.838, 22.673], [5.785, 3.815, 24.013], [5.878, 5.737, 25.334], [3.834, 5.758, 26.801], [0.001, 0.004, 28.163], [1.895, 0.026, 29.578], [1.886, 1.925, 30.967], [0.0, 1.92, 32.353], [0.003, 3.838, 28.172], [1.894, 3.816, 29.579], [1.918, 5.759, 30.908], [0.006, 5.764, 32.283], [3.839, 0.119, 28.275], [5.787, 0.024, 29.571], [5.796, 1.915, 30.965], [3.84, 1.92, 32.288], [3.838, 3.723, 28.286], [5.788, 3.819, 29.584], [5.764, 5.769, 30.917], [3.835, 5.763, 32.274]]}, "run_times": ["r²SCAN+rVV10 relaxation of a strained layer in VASP, 2 runs (32 atoms): 880 to 895 s each on 16 vCPUs (Intel Xeon).", "r²SCAN and HSE06 levels of a strained layer in VASP, 2 runs (32 atoms): 556 to 629 s each on 16 vCPUs (AMD EPYC, Intel Xeon).", "r²SCAN levels of a strained layer, without and with spin–orbit coupling, in VASP, 2 runs (32 atoms): 369 to 395 s each on 16 vCPUs (Intel Xeon).", "r²SCAN relaxation of the superlattice in VASP (96 atoms): 420 s on 60 vCPUs (Intel Xeon)."]}